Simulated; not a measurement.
{"formula": "Nb2MoTe6", "space_group": "C2/m", "property": "one free layer's structure and bands, and the energy to peel it off the crystal", "method": {"name": "r²SCAN+rVV10", "program": "dft", "known_error": "In our tests its exfoliation energies lay within the wide scatter of measurements for three crystals and 35% under the one measurement for a fourth, and of gapless layers only graphene has been compared, whose work function it put 0.3 eV too low."}, "notes": ["The layer's values leave out spin–orbit coupling.", "The shortest contact between the crystal's layers is Te–Te.", "The layer was relaxed with about 14 Å of vacuum between its images, keeping its symmetry, and wasn't tested for distortions or unstable vibrations. Its cell is converged to about 0.3% by its stress, with any steps made between relaxations in fixed cells.", "The space group and the ground state are the bulk crystal's, as are the sizes of the errors in the later notes, though their warnings about the method hold for the layer too."], "caution": "Some of these results are doubtful; see the notes after them.", "structure": {"free_layer": {"layer_group_in_its_standard_setting": "c2/m11", "cell": {"a": 3.61, "b": 9.552, "gamma": 100.89}, "columns": ["element", "x", "y", "height_Å"], "atoms": [["Nb", 0.3562, 0.7123, -0.063], ["Nb", 0.6439, 0.2877, 0.063], ["Mo", 0.0, 0.0, 0.0], ["Te", 0.8921, 0.7842, -1.995], ["Te", 0.5487, 0.0974, -1.912], ["Te", 0.2213, 0.4426, -1.576], ["Te", 0.7787, 0.5574, 1.576], ["Te", 0.4513, 0.9026, 1.912], ["Te", 0.1079, 0.2158, 1.995]], "relaxed_in": "r²SCAN+rVV10"}, "bulk_crystal": {"cell": {"a": 17.654, "b": 3.636, "c": 8.128, "beta": 111.76}, "sites": [["Nb", "4i", 0.3572, 0, 0.7248], ["Mo", "2a", 0, 0, 0], ["Te", "4i", 0.167, 0, 0.0491], ["Te", "4i", 0.1779, 0, 0.5618], ["Te", "4i", 0.489, 0, 0.252]], "relaxed_in": "r²SCAN+rVV10", "starting_structure": "a calculated one from the Alexandria database"}}, "values": {"exfoliation_energy_meV_per_Å2": 22.9, "exfoliation_energy_meV_per_atom": 88, "exfoliation_energy_from_a_better_stacking_meV_per_Å2": 24.3, "layer_band_gap_eV": 0.0, "layer_states_at_fermi_level_per_eV_per_atom": 0.31, "layer_work_function_eV": 4.94, "layer_magnetic_order": "none", "layer_thickness_between_outermost_nuclei_Å": 3.99, "layer_strain_when_freed_percent": {"least": -1.6, "greatest": -0.7}, "layer_spacing_in_the_crystal_Å": 6.99, "shortest_contact_between_layers_Å": 3.78}, "ground_state": {"method": "r²SCAN+rVV10", "program": "dft", "energy_above_hull_meV_per_atom": 33, "magnetic_order": "none"}, "notes_on_the_results": {"notes": ["By an estimate from runs of rigid layers, the crystal would gain 1.4 meV/Å² by sliding its layers to another stacking."]}, "run_times": {"this_property": ["r²SCAN+rVV10 single point, 14 runs (9 atoms): from 8 s (90 k-points, cell with vacuum) to 90 s (900 k-points) on 16 vCPUs, summing to 9.7 min.", "r²SCAN+rVV10 relaxation in a fixed cell, 6 runs (9 atoms, 90 k-points, cell with vacuum): from 14 s (5 steps) to 36 s (6 steps) on 16 vCPUs, summing to 2.5 min.", "r²SCAN+rVV10 single point with band energies (9 atoms, 90 k-points, bands at 123 k-points, cell with vacuum): 22 s on 16 vCPUs (Intel Xeon).", "Together these used 3.3 vCPU-hours."]}}